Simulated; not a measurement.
{"formula": "Ca2NiIrN2", "space_group": "P4_2/mnm", "property": "optical response and colour of a metal", "method": {"name": "r²SCAN", "program": "dft", "known_error": "In our tests on 21 metals, its reflectance near 633 nm missed the measured one by 4 percentage points in the median, but by 19 to 28 in copper, TiN and AuAl₂, and in an earlier test by 38 in VN."}, "notes": ["The spectrum is that of independent particles, without local fields or spin–orbit coupling. The free electrons' damping isn't calculated, but taken as 0.1 eV. The transitions between bands are smeared by 0.1 eV, and their lifetimes, which would smooth peaks and dips, are left out.", "The lowest plasmon is taken as the first energy at which ε₁ rises through zero with an ε₂ under 2, or under 5 if that zero is sharp. The strongest peak of energy loss can lie far higher. Over 8 eV ε₁ often grazes zero, so the plasmon can be many eV wide, and another zero could have counted. Its energy hasn't been tested against measurement."], "structure": {"cell": {"a": 5.11, "c": 7.164}, "sites": [["Ca", "4d", 0, 0.5, 0.25], ["Ni", "2a", 0, 0, 0], ["Ir", "2b", 0, 0, 0.5], ["N", "4f", 0.2416, 0.2416, 0]], "relaxed_in": "r²SCAN", "starting_structure": "a calculated one, made by putting other elements into a structure from the Materials Project or the Crystallography Open Database and relaxing it with the learned potential PET-OMat"}, "values": {"unscreened_plasma_energy_of_free_electrons_eV": 4.34, "least_unscreened_plasma_energy_over_polarisations_eV": 1.61, "polarisation_of_plasmon_and_onset": "across c", "lowest_plasmon_eV": 12.27, "interband_onset_eV": null, "reflectance_percent": {"450 nm": 34, "550 nm": 41, "633 nm": 46, "650 nm": 48}, "permittivity_at_633_nm": {"ε1": -0.52, "ε2": 6.3}, "dip_in_reflectance": {"wavelength_nm": 440, "reflectance_percent": 34}, "interband_ε2": {"0.5 eV": 24, "0.75 eV": 13, "1 eV": 19, "1.25 eV": 14, "1.5 eV": 9.6, "2 eV": 6.1, "3 eV": 7.2, "5 eV": 4.3}, "plasmonic_quality_−ε1/ε2_at_633_nm": 0.08, "colour_CIELAB": {"L*": 71, "a*": 1, "b*": 7, "C*": 7}, "sunlight_absorbed_by_an_opaque_piece_percent": 49, "daylight_through_a_10_nm_film_percent": 47, "width_of_hyperbolic_range_eV": 0.22, "absorption_of_a_small_sphere_in_water_um2_per_um3": {"400 to 700 nm": 26, "700 to 1350 nm": 6.8}, "mean_interband_ε2_from_800_to_2500_nm": 15}, "ground_state": {"method": "r²SCAN", "program": "dft", "energy_above_hull_meV_per_atom": 0, "magnetic_order": "none"}, "notes_on_the_results": {"notes": ["A reflectance is a flat surface's at normal incidence, and the colour is that of its mirror reflection in daylight. They and ε are means over polarisations. The film is free-standing, and the sunlight is AM1.5G. The sphere is far smaller than the wavelength, and a value for a range is a mean over photon energy. The dip is the lowest clear local minimum from 390 to 750 nm, and its place is only rough.", "The crystal is so anisotropic that the film is calculated from the whole tensor of ε, and not from its mean. The film's value is the daylight that passes through flat grains which are much wider than the wavelength, averaged over all their orientations, for unpolarised light that falls face on. A single crystal 10 nm thick would pass 43 to 51%, depending on its orientation. A film whose grains are far smaller than its thickness would pass 48%, by Bruggeman's effective medium. We haven't tested either model of the grains against a measured film, and grains of a size between them can give a value outside both.", "The free electrons' plasma energy is 4.34 eV (5.2 across c and 1.6 along c). The plasmon is given for light polarised across c, where the crystal conducts best. That polarisation's ε₁ first rises through zero at 2.88 eV, but with an ε₂ of 6.3 that is too damped to count as a plasmon. The lowest zero that is sharp, or has little loss, is the plasmon at 12.27 eV.", "Up to 8 eV, the mean ε₂ of the transitions between bands has local peaks of 9.1 at 3.5 eV and 4.8 at 5.8 eV. For light polarised across c, the ε₂ of the transitions between bands is already over 1 at 0.3 eV, the lowest energy that is looked at, so no onset is given. A clear window, in which it stays under 1 just above the plasmon, is looked for only where the plasmon lies under 5 eV.", "At 633 nm, by axis, ε is −4.9 + 7.1i across c and 8.2 + 4.5i along c. Depending on the polarisation, it reflects 56% across c and 27% along c, a contrast of 28 points by the unrounded values.", "The absorption of a small sphere of it in water has no strong, clear peak between 0.5 and 5 eV, but rises to 61 μm² per μm³ by 5 eV. The sphere's plasmon needs ε₁ near −3.5 and a small ε₂.", "From 1.59 eV to 1.81 eV the crystal is hyperbolic: ε₁ is negative for one polarisation and positive for another, and in both larger in size than ε₂. The loss matters least at 1.72 eV, where ε is −9.6 + 8.8i across c and 7.3 + 4.1i along c. Its lower end is set by the negative ε₁, and just beyond it ε is −12 + 12i across c. Its upper end is set by the negative ε₁, and just beyond it ε is −7.5 + 7.6i across c."]}, "run_times": {"this_property": ["r²SCAN single point with independent-particle optics (12 atoms, 300 k-points, 97 empty bands, k·p interpolation between the k-points): 67 min on 4 vCPUs (AMD EPYC)."]}}